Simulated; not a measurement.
{"formula": "Mo2N", "space_group": "I4_1/amd", "property": "relaxed structure and ground state", "method": {"name": "revPBE+D3", "program": "dft", "in_general": "The crystal is relaxed with density functional theory in a plane-wave PAW code, using revPBE+D3, with spin. That is revPBE, a GGA functional, with the D3(BJ) correction for dispersion forces. DFT starts from a learned potential's guess (PET-MAD or PET-OMat) where that lies near the starting structure, and from the starting structure too where the guess goes far. A few collinear magnetic orders are tried wherever a moment survives, and the relaxation keeps the starting symmetry unless such an order lowers it. All this is at 0 K, for perfectly ordered crystals, without zero-point energy, spin–orbit coupling or a Hubbard U."}, "values": {"volume_Å3_per_atom": 11.62, "density_g_per_cm3": 9.8, "formation_energy_eV_per_atom": -0.313, "band_gap_eV": 0.0, "magnetic_order": "none"}, "structure": {"origin_choice": 2, "cell": {"a": 4.214, "c": 7.856}, "sites": [["Mo", "8e", 0, 0.25, 0.1391], ["N", "4a", 0, 0.75, 0.125]], "relaxed_in": "revPBE+D3", "starting_structure": "a measured one from the Crystallography Open Database", "before_relaxation": {"space_group": "I4_1/amd", "origin_choice": 2, "cell": {"a": 4.2, "c": 8}, "sites": [["Mo", "8e", 0, 0.25, 0.133], ["N", "4a", 0, 0.75, 0.125]]}}, "measured": ["Measured at an unlisted temperature: a = 4.200 Å and c = 8.000 Å (Monatshefte für Chemie 101, 127, 1970; COD 1541975). The relaxed volume is 1.1% smaller. In the measured cell, the relaxed fractional coordinates put every atom within 0.05 Å of its measured place."], "notes_on_the_results": {"notes": ["Relaxed Mo₂N: space group I4_1/amd, 6 atoms in the primitive cell, 11.62 Å³ per atom, 9.80 g/cm³", "Neighbours: Mo has 3 N (1 at 2.07 and 2 at 2.11 Å) and 12 Mo at 2.73 to 3.04 Å. N has 6 Mo (2 at 2.07 and 4 at 2.11 Å) [NMo₆ octahedron, angles 87 to 93°].", "Formation energy: −0.313 eV per atom, from bcc Mo (space group Im-3m) and N₂ molecules.", "Magnetism: no moments. No lower state came from starting with parallel spins.", "Band gap (revPBE+D3): none, so it is a metal. The density of states at the Fermi level, averaged over about 0.1 eV, is 0.71 per eV per atom."]}, "run_times": {"this_calculation": ["revPBE+D3 single point, 5 runs (6 atoms): from 3 s (128 k-points, spin-polarised) to 6 s (12×12×12 k-mesh) on 4 vCPUs (AMD EPYC), summing to 19 s.", "revPBE+D3 relaxation (6 atoms, 600 k-points, 6 steps): 5 s on 4 vCPUs (AMD EPYC).", "revPBE+D3 single point with band energies (6 atoms, 800 k-points, bands at 301 k-points): 7 s on 4 vCPUs (AMD EPYC).", "s-dftd3, D3 dispersion energies at several volumes (6 atoms): 1 s on 4 vCPUs (AMD EPYC).", "Together these used 2.1 vCPU-minutes."]}}